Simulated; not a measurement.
{"material": "I4₁/amd YSi₂(001) on Pnma Ru₂Si(001)", "family": "joints between two conductors", "design": {"substrate": "Ru2Si", "film": "YSi2", "fit": 1}, "method": "One abrupt interface between two stoichiometric slabs in vacuum, at 0 K, with the film strained to the substrate. Indices are on the axes of each space group's standard setting. Each crystal was relaxed beforehand in r²SCAN+rVV10 in VASP. The learned potential PET-MAD ranked its faces and endings, and with D3 chose the arrangement, and but for magnetic metals and some other magnets set the film's thinning and inner displacements and each slab's far face, which DFT holds as they are. r²SCAN+rVV10 in our DFT code (PAW, 480 eV, dipole correction) relaxed up to 6 Å on each side of the interface, and the same atoms of each slab alone, for up to three pairs of endings. The values are those of the pair with the highest work of separation less the cost of its two cuts, which is the potential's less what the bare slabs gain in DFT.", "check_against_measurements": {"summary": "The works were compared with published values for 30 pairs. The 6 pairs of solid elements, whose values rest on estimated surface energies, were 0.27 J/m² off (root mean square), but the 24 of a metal on a carbide, nitride or boride, mostly measured as liquid drops and then raised by 28% (the median by which the solid metals' calculated surface energies exceed their liquids' measured surface tensions), were 1.3 J/m² too high on average, and their differences hardly beat predicting none (1.15 against 1.26 J/m²). The work functions of 41 faces, nearly all of elements, were 0.31 eV off, and 0.11 eV too low on average. Works between other compounds, and the distance, are unchecked. About a fifth of the library was added after this comparison: most of its magnets, ordered alloys and semimetals, every crystal of over 24 atoms, and those with Pr, Nd or a noble gas.", "properties": {"work of separation": {"bar": "missed, with an error in a change of 1.18 J/m², against a bar of 0.45 and 1.44 for predicting no change", "least_change_taken_as_resolved": "1.45 J/m²"}, "contact potential": {"bar": "missed, with an error in a change of 0.41 eV, against a bar of 0.30 and 0.82 for predicting no change", "least_change_taken_as_resolved": "0.45 eV"}}}, "warnings": ["Nothing tests how far the two crystals would react in time, or whether this interface could be grown. Other faces, endings or oxygen contents can give very different values."], "substrate": {"formula": "Ru2Si", "space_group": "Pnma", "lattice_lengths_A": [5.26, 4.004, 7.383], "face": "(001)", "cells_in_the_ending": 1, "outer_planes_before_relaxing": "RuSi, Ru at 1.1 Å, Ru at 1.6 Å, RuSi at 2.6 Å", "on_the_relaxed_bare_face": "each element's outermost atom lies at a depth of 0.0 Å for Ru and 0.1 Å for Si", "bare_work_function_eV": 4.71}, "film": {"formula": "YSi2", "space_group": "I4_1/amd", "lattice_lengths_A": [3.953, 3.953, 14.593], "face": "(001)", "cells_in_the_ending": 1, "outer_planes_before_relaxing": "Si, Y at 1.2 Å, Si at 2.4 Å", "on_the_relaxed_bare_face": "each element's outermost atom lies at a depth of 0.0 Å for Si and 1.1 Å for Y", "note": "The lattice lengths are the unstrained crystal's, and the bare levels the strained film's.", "bare_work_function_eV": 4.52}, "fit": "4 cells of YSi₂(001) on 3 of Ru₂Si(001), with [010] along [010], in 63.2 Å² and 120 atoms; the film is strained by +1.3% and −0.2% in the plane and −0.7% along its normal", "values": {"work_of_separation_J_per_m2": 3.91, "shortest_distance_across_A": 2.26, "contact_potential_eV": -0.18}, "standard_errors": {}, "definitions": {"work_of_separation_J_per_m2": "The energy to part the interface into two relaxed slabs, with the film still strained.", "shortest_distance_across_A": "The shortest distance between an atom of the substrate and one of the film.", "contact_potential_eV": "The film's work function less the substrate's, on the bare faces that join."}, "search": ["the learned potential PET-MAD, with D3's dispersion, relaxed 32 placings, and has a work of separation of 4.08 J/m² for this one", "Ru₂Si ends, before relaxing and in one cell of its face, in RuSi, Ru at 1.1 Å, Ru at 1.6 Å, RuSi at 2.6 Å", "YSi₂ ends, before relaxing and in one cell of its face, in Si, Y at 1.2 Å, Si at 2.4 Å"], "other_endings": [], "bonding": "shortest distance across 2.26 Å (Si–Ru, the film's atom first); contacts within 1.17 times their covalent radii and 0.7 Å of both atoms' shortest: Si–Ru 22.2 per nm² at 2.26–2.83 Å, Si–Si 3.2 per nm² at 2.51 Å, Y–Ru 3.2 per nm² at 2.81–2.91 Å, Y–Si 4.7 per nm² at 2.99–3.29 Å", "structure": {"cell_A": [[4.004, 0.0, 0.0], [0.0, 15.781, 0.0], [0.0, 0.0, 40.96]], "symbols": "Ru Si Ru Ru Si Ru Ru Si Ru Ru Si Ru Ru Si Ru Ru Si Ru Ru Si Ru Ru Si Ru Ru Si Ru Ru Si Ru Ru Si Ru Ru Si Ru Ru Si Ru Ru Si Ru Ru Si Ru Ru Si Ru Ru Si Ru Ru Si Ru Ru Si Ru Ru Si Ru Ru Si Ru Ru Si Ru Ru Si Ru Ru Si Ru Si Y Si Si Y Si Si Y Si Si Y Si Si Y Si Si Y Si Si Y Si Si Y Si Si Y Si Si Y Si Si Y Si Si Y Si Si Y Si Si Y Si Si Y Si Si Y Si", "substrate_atoms": 72, "positions_from_the_learned_potential_A": [[3.0, 4.01, 6.64], [3.0, 1.54, 6.75], [1.0, 5.18, 7.41], [1.0, 2.48, 7.91], [3.0, 3.62, 8.92], [3.0, 0.87, 9.09], [1.0, 4.38, 9.97], [1.0, 1.58, 10.26], [3.0, 2.71, 11.14], [3.0, 0.07, 11.67], [1.0, 4.21, 12.51], [1.0, 1.75, 12.75], [3.0, 3.51, 13.72], [3.0, 1.05, 13.96], [1.0, 5.19, 14.81], [1.0, 2.53, 15.35], [3.0, 3.65, 16.21], [3.0, 0.86, 16.45], [1.0, 4.37, 17.35], [1.0, 1.58, 17.65], [3.0, 2.67, 18.5], [3.0, 0.06, 19.06], [1.0, 3.95, 19.68], [1.0, 1.61, 20.18], [3.0, 9.27, 6.64], [3.0, 6.8, 6.75], [1.0, 10.44, 7.41], [1.0, 7.74, 7.91], [3.0, 8.88, 8.92], [3.0, 6.13, 9.09], [1.0, 9.64, 9.97], [1.0, 6.84, 10.26], [3.0, 7.97, 11.14], [3.0, 5.33, 11.67], [1.0, 9.47, 12.51], [1.0, 7.01, 12.75], [3.0, 8.77, 13.72], [3.0, 6.31, 13.96], [1.0, 10.45, 14.81], [1.0, 7.82, 15.39], [3.0, 9.01, 16.2], [3.0, 6.11, 16.4], [1.0, 9.72, 17.42], [1.0, 6.79, 17.7], [3.0, 7.97, 18.45], [3.0, 5.27, 19.04], [1.0, 9.32, 19.68], [1.0, 7.0, 20.26], [3.0, 14.53, 6.64], [3.0, 12.06, 6.75], [1.0, 15.7, 7.41], [1.0, 13.0, 7.91], [3.0, 14.15, 8.92], [3.0, 11.39, 9.09], [1.0, 14.9, 9.97], [1.0, 12.1, 10.26], [3.0, 13.23, 11.14], [3.0, 10.59, 11.67], [1.0, 14.73, 12.51], [1.0, 12.27, 12.75], [3.0, 14.03, 13.72], [3.0, 11.57, 13.96], [1.0, 15.71, 14.81], [1.0, 13.05, 15.35], [3.0, 14.19, 16.18], [3.0, 11.42, 16.44], [1.0, 14.92, 17.33], [1.0, 12.12, 17.68], [3.0, 13.23, 18.48], [3.0, 10.56, 19.41], [1.0, 14.68, 19.62], [1.0, 12.42, 20.17], [1.01, 12.81, 34.32], [3.01, 10.84, 33.23], [1.01, 12.81, 32.04], [1.01, 10.84, 30.79], [3.0, 12.82, 29.61], [1.0, 10.85, 28.49], [3.01, 10.85, 27.27], [1.0, 12.81, 26.05], [3.01, 10.86, 24.94], [3.0, 12.79, 23.61], [1.0, 10.76, 22.56], [3.0, 8.41, 20.87], [1.01, 8.87, 34.32], [3.01, 6.9, 33.23], [1.01, 8.87, 32.04], [1.01, 6.9, 30.79], [3.0, 8.87, 29.61], [1.0, 6.9, 28.49], [3.01, 6.9, 27.27], [1.0, 8.89, 26.14], [3.01, 6.9, 25.0], [3.0, 8.91, 23.67], [1.0, 7.0, 23.01], [3.0, 5.85, 21.22], [1.01, 4.92, 34.32], [3.01, 2.95, 33.23], [1.01, 4.92, 32.04], [1.01, 2.95, 30.79], [3.0, 4.93, 29.61], [1.0, 2.96, 28.49], [3.01, 2.95, 27.27], [1.0, 4.91, 26.1], [3.01, 2.97, 24.93], [3.01, 4.96, 23.52], [1.01, 2.96, 22.72], [3.0, 1.22, 21.23], [1.01, 0.98, 34.32], [3.01, 14.79, 33.23], [1.01, 0.98, 32.04], [1.01, 14.79, 30.79], [3.0, 0.98, 29.61], [1.0, 14.79, 28.49], [3.01, 14.79, 27.27], [1.0, 0.97, 26.08], [3.01, 14.76, 24.91], [3.01, 0.95, 23.65], [1.01, 14.77, 22.52], [3.0, 12.5, 21.18]], "relaxed_positions_A": [[3.0, 4.01, 6.64], [3.0, 1.54, 6.75], [1.0, 5.18, 7.41], [1.0, 2.48, 7.91], [3.0, 3.62, 8.92], [3.0, 0.87, 9.09], [1.0, 4.38, 9.97], [1.0, 1.58, 10.26], [3.0, 2.71, 11.14], [3.0, 0.07, 11.67], [1.0, 4.21, 12.51], [1.0, 1.75, 12.75], [3.0, 3.51, 13.72], [3.0, 1.05, 13.96], [1.0, 5.19, 14.81], [1.0, 2.55, 15.35], [3.0, 3.67, 16.22], [3.0, 0.87, 16.48], [1.0, 4.39, 17.38], [1.0, 1.6, 17.66], [3.0, 2.69, 18.53], [3.0, 0.04, 19.01], [1.0, 3.9, 19.7], [1.0, 1.57, 20.19], [3.0, 9.27, 6.64], [3.0, 6.8, 6.75], [1.0, 10.44, 7.41], [1.0, 7.74, 7.91], [3.0, 8.88, 8.92], [3.0, 6.13, 9.09], [1.0, 9.64, 9.97], [1.0, 6.84, 10.26], [3.0, 7.97, 11.14], [3.0, 5.33, 11.67], [1.0, 9.47, 12.51], [1.0, 7.01, 12.75], [3.0, 8.77, 13.72], [3.0, 6.31, 13.96], [1.0, 10.45, 14.81], [1.0, 7.83, 15.4], [3.0, 9.04, 16.19], [3.0, 6.12, 16.42], [1.0, 9.75, 17.41], [1.0, 6.81, 17.74], [3.0, 8.02, 18.48], [3.0, 5.29, 19.06], [1.0, 9.32, 19.66], [1.0, 7.06, 20.3], [3.0, 14.53, 6.64], [3.0, 12.06, 6.75], [1.0, 15.7, 7.41], [1.0, 13.0, 7.91], [3.0, 14.15, 8.92], [3.0, 11.39, 9.09], [1.0, 14.9, 9.97], [1.0, 12.1, 10.26], [3.0, 13.23, 11.14], [3.0, 10.59, 11.67], [1.0, 14.73, 12.51], [1.0, 12.27, 12.75], [3.0, 14.03, 13.72], [3.0, 11.57, 13.96], [1.0, 15.71, 14.81], [1.0, 13.07, 15.32], [3.0, 14.17, 16.2], [3.0, 11.48, 16.4], [1.0, 14.9, 17.32], [1.0, 12.14, 17.7], [3.0, 13.2, 18.53], [3.0, 10.57, 19.55], [1.0, 14.72, 19.67], [1.0, 12.48, 20.22], [1.0, 12.64, 34.41], [3.01, 10.67, 33.31], [1.01, 12.64, 32.13], [1.01, 10.67, 30.88], [3.0, 12.65, 29.7], [1.0, 10.67, 28.57], [3.0, 10.67, 27.36], [1.0, 12.65, 26.07], [3.0, 10.71, 25.0], [3.0, 12.64, 23.67], [1.0, 10.6, 22.55], [3.0, 8.43, 20.89], [1.0, 8.7, 34.41], [3.01, 6.73, 33.31], [1.01, 8.7, 32.13], [1.01, 6.73, 30.88], [3.0, 8.7, 29.7], [1.0, 6.73, 28.57], [3.0, 6.73, 27.36], [1.0, 8.73, 26.2], [3.0, 6.71, 25.08], [3.0, 8.76, 23.77], [1.0, 6.83, 23.11], [3.0, 5.92, 21.23], [1.0, 4.75, 34.41], [3.01, 2.78, 33.31], [1.01, 4.75, 32.13], [1.01, 2.78, 30.88], [3.0, 4.76, 29.7], [1.0, 2.78, 28.57], [3.0, 2.78, 27.36], [1.0, 4.74, 26.19], [3.0, 2.86, 25.02], [3.0, 4.81, 23.52], [1.0, 2.83, 22.81], [3.0, 1.16, 21.24], [1.0, 0.81, 34.41], [3.01, 14.62, 33.31], [1.01, 0.81, 32.13], [1.01, 14.62, 30.88], [3.0, 0.81, 29.7], [1.0, 14.62, 28.57], [3.0, 14.62, 27.36], [1.0, 0.83, 26.15], [3.0, 14.62, 24.97], [3.0, 0.85, 23.72], [1.0, 14.65, 22.65], [3.0, 12.5, 21.27]], "largest_force_eV_per_A": 0.052}, "run_times": ["structure search with the learned potential PET-MAD and D3 (120 atoms): 169 s on 16 vCPUs (AMD EPYC).", "r²SCAN+rVV10 relaxation of a slab in our DFT code, 3 runs (48 to 120 atoms): 33 to 355 s each on 16 vCPUs (AMD EPYC).", "r²SCAN+rVV10 single point of a slab in our DFT code, 3 runs (48 to 120 atoms): 27 to 216 s each on 16 vCPUs (AMD EPYC)."]}